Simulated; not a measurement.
{"material": "amorphous Fe₅₅Co₃₄B₁₁", "nominal_atomic_percent": {"B": 11.0, "Co": 34.0, "Fe": 55.0}, "how_its_cells_were_made": "The learned potential PET-OMat-S 1.0 cooled 4 melts of about 100 atoms (starting temperature 2600 to 2700 K) at 70 to 75 K/ps, with its pressure corrected to DFT's, to 45% of their starting temperature, and then to 300 K in a few ps. VASP, in r²SCAN at one k-point, with collinear spin from a ferromagnetic start, then relaxed each glass's atoms and volume at 0 K. So fast a quench leaves more disorder than a real glass has, and the composition may really crystallise or unmix.", "cell": "Number 3 of 4. One cell's values scatter about the glass's.", "atoms_in_the_cell": {"B": 11, "Co": 33, "Fe": 54}, "structure": {"method": "A learned potential's quench, relaxed in r²SCAN by VASP.", "cubic_cell_side_angstrom": 10.241, "positions_angstrom": {"B": [[2.93, 1.45, 9.75], [5.51, 7.06, 5.79], [7.54, 8.91, 1.01], [1.8, 7.95, 3.76], [6.46, 0.54, 5.96], [7.2, 2.51, 10.06], [0.59, 7.18, 7.21], [8.2, 5.92, 9.19], [0.09, 0.37, 2.2], [4.24, 4.09, 5.76], [1.99, 6.48, 10.11]], "Co": [[1.81, 1.33, 5.67], [9.72, 4.21, 9.11], [3.68, 0.1, 0.98], [9.33, 8.52, 6.98], [4.09, 0.74, 3.19], [3.29, 3.32, 9.12], [2.8, 9.58, 4.6], [0.47, 5.56, 1.03], [2.17, 4.13, 2.57], [9.41, 4.69, 5.04], [6.75, 8.42, 6.56], [7.57, 3.77, 4.08], [8.35, 4.5, 0.69], [8.2, 8.21, 2.97], [7.63, 2.72, 1.99], [6.46, 6.03, 7.45], [7.26, 4.12, 8.83], [1.94, 7.56, 5.72], [3.0, 4.91, 0.6], [5.41, 9.25, 4.75], [6.17, 7.28, 3.71], [9.55, 1.7, 3.83], [6.72, 5.18, 2.28], [4.1, 5.58, 8.96], [6.15, 7.47, 1.42], [5.56, 5.19, 4.76], [8.82, 5.85, 3.0], [6.48, 1.96, 7.68], [4.97, 1.55, 9.47], [3.9, 7.23, 4.45], [3.86, 7.46, 0.28], [1.21, 5.42, 6.27], [6.24, 6.0, 9.96]], "Fe": [[0.14, 7.68, 2.43], [5.58, 9.26, 0.03], [5.1, 3.87, 7.68], [9.9, 7.35, 5.05], [5.54, 3.82, 0.37], [5.34, 3.33, 2.98], [7.57, 0.43, 9.97], [3.45, 2.71, 4.28], [2.59, 3.47, 6.76], [1.55, 4.98, 8.61], [2.34, 6.76, 2.06], [10.0, 0.74, 6.52], [8.27, 0.28, 2.39], [1.19, 3.25, 0.42], [3.0, 5.12, 4.5], [4.51, 5.77, 2.29], [1.41, 9.38, 7.31], [5.08, 7.68, 8.37], [6.11, 9.58, 2.51], [9.57, 9.21, 0.81], [6.61, 1.29, 3.89], [8.09, 9.66, 4.9], [1.81, 9.47, 2.33], [0.32, 9.71, 4.34], [4.39, 0.88, 5.65], [9.87, 10.05, 8.92], [1.62, 8.5, 0.14], [9.89, 3.73, 2.52], [7.67, 6.45, 5.29], [10.16, 7.13, 9.21], [8.14, 1.96, 5.77], [3.37, 9.59, 9.0], [2.45, 7.35, 8.24], [5.56, 10.02, 7.88], [0.0, 3.37, 6.85], [5.75, 2.77, 5.53], [0.86, 5.75, 3.73], [4.03, 8.47, 2.51], [5.83, 1.43, 1.38], [3.89, 5.98, 6.66], [8.43, 6.89, 0.85], [7.9, 0.06, 7.44], [1.07, 3.33, 4.64], [9.15, 5.86, 7.3], [1.07, 1.9, 8.49], [1.3, 0.64, 0.38], [3.52, 2.56, 1.32], [9.46, 1.82, 0.7], [7.65, 8.18, 9.05], [7.56, 4.12, 6.55], [3.33, 1.28, 7.65], [8.75, 2.14, 8.44], [3.89, 8.67, 6.56], [1.65, 1.68, 2.76]]}}, "density": {"method": "The volume that VASP's r²SCAN gave after the learned potential's quench.", "known_error": "Against 31 measured amorphous metals it was 3% high on average, and its root-mean-square error in a change was 9%.", "g_per_cm3": 7.85}}